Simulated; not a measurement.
{"formula": "BaY2S4", "space_group": "Cmcm", "property": "phonon spectrum", "method": {"name": "harmonic phonons by finite displacements in r²SCAN+rVV10", "program": "The DFT code for the forces and phonopy 4.13 for the interpolation, with our own scripts for the force constants and sums", "known_error": "In our tests of r²SCAN on insulators without moments, the highest optical frequency at Γ, without any longitudinal shift, was typically 1.3% from the measured one (91 crystals) and the entropy at 298 K 1.2% (62), with nine in ten within about 6 and 4%, but one soft polar mode was 30% too low."}, "notes": ["The force constants are from frozen waves at 6 distinct wavevectors, on a superlattice that is at least 8 Å across.", "The LO–TO splitting is from Born charges and ε∞ found by perturbation theory with r²SCAN.", "The optical frequencies at Γ are without the shift of the longitudinal modes.", "On a superlattice under 10 Å across the displacements may be off by 5% or more, since it has few of the long waves on which they rest.", "The sums over the modes are given whether or not the crystal survives to each temperature, and leave out anharmonicity and thermal expansion.", "An instability between the calculated wavevectors could be missed, as could a weak one to a uniform strain.", "The Debye temperature is that of a Debye spectrum with the same mean frequency, and can lie far from the usual one, which rests on the sound waves.", "The dispersion's lines are in the reciprocal axes of the conventional cell, and run from Γ up to the wave that doubles the primitive cell. A point with * is interpolated, which is least sure for the lowest branches, and can make a real mode imaginary. At ζ = 0 the longitudinal modes have their shift for that direction. On a superlattice under 10 Å across, a low mode with * can be off by half or more, as one was in our test of HfVGe.", "Wavevectors q are in the reciprocal axes of the conventional cell. After ≡ comes the shortest equivalent one.", "The remaining notes are on the crystal's structure and ground state.", "The gap in r²SCAN+rVV10 is typically 20 to 30% too narrow, by our tests."], "caution": "The crystal's structure or ground state is in some doubt; see the notes after the results.", "values": {"has_imaginary_modes": false, "highest_frequency_cm-1": 365, "optical_frequencies_at_gamma_cm-1": [44, 56, 65, 73, 84, 86, 99, 103, 103, 105, 115, 116, 142, 149, 160, 161, 163, 182, 185, 199, 201, 205, 216, 221, 228, 229, 231, 233, 238, 240, 241, 246, 262, 265, 284, 286, 310, 317, 349], "highest_longitudinal_frequency_at_gamma_cm-1": 365, "frequencies_at_zone_boundary_cm-1": {"q = (0, 0, 1/2)": [32, 32, 33, 33, 58, 58, 79, 79, 81, 81, 101, 101, 115, 115, 139, 139, 153, 153, 162, 162, 182, 182, 200, 200, 210, 210, 225, 225, 229, 229, 239, 239, 240, 240, 263, 263, 284, 284, 302, 302, 358, 358], "q = (1, 0, 1/2) ≡ (0, 1, 1/2)": [42, 42, 58, 58, 67, 67, 78, 78, 83, 83, 84, 84, 120, 120, 130, 130, 147, 147, 162, 162, 173, 173, 207, 207, 222, 222, 224, 224, 229, 229, 240, 240, 248, 248, 263, 263, 282, 282, 305, 305, 338, 338], "q = (1, 0, 0) ≡ (0, 1, 0)": [48, 52, 55, 57, 65, 70, 77, 78, 81, 84, 84, 86, 105, 122, 125, 128, 156, 161, 162, 163, 165, 180, 206, 207, 222, 223, 223, 225, 227, 233, 235, 240, 241, 245, 257, 267, 279, 295, 304, 317, 331, 333], "q = (1/2, 1/2, 0)": [67, 67, 72, 74, 91, 97, 98, 99, 114, 115, 121, 121, 127, 129, 145, 149, 152, 159, 183, 188, 191, 195, 205, 207, 218, 220, 229, 229, 235, 235, 238, 241, 249, 249, 257, 261, 263, 268, 283, 296, 309, 320], "q = (1/2, 1/2, 1/2)": [68, 68, 72, 72, 92, 92, 100, 100, 114, 114, 122, 122, 127, 127, 149, 149, 155, 155, 183, 183, 193, 193, 205, 205, 219, 219, 232, 232, 236, 236, 241, 241, 248, 248, 253, 253, 270, 270, 287, 287, 316, 316]}, "dispersion_cm-1": {"(ζ, 0, 0)": {"ζ = 0": [0, 0, 0, 44, 56, 65, 73, 84, 87, 99, 103, 103, 105, 115, 116, 142, 149, 160, 163, 169, 182, 185, 199, 205, 216, 221, 224, 228, 231, 233, 238, 240, 241, 246, 262, 265, 284, 286, 310, 317, 327, 349], "ζ = 1/2*": [66, 67, 72, 75, 93, 97, 98, 103, 111, 111, 122, 125, 126, 129, 134, 146, 151, 177, 181, 183, 192, 196, 205, 206, 223, 224, 225, 226, 232, 233, 240, 245, 249, 249, 251, 262, 266, 266, 285, 297, 309, 320], "ζ = 1": [48, 52, 55, 57, 65, 70, 77, 78, 81, 84, 84, 86, 105, 122, 125, 128, 156, 161, 162, 163, 165, 180, 206, 207, 222, 223, 223, 225, 227, 233, 235, 240, 241, 245, 257, 267, 279, 295, 304, 317, 331, 333]}, "(0, ζ, 0)": {"ζ = 0": [0, 0, 0, 44, 56, 65, 73, 84, 86, 99, 103, 105, 107, 115, 117, 142, 149, 160, 161, 163, 182, 185, 199, 201, 216, 221, 228, 229, 229, 231, 238, 240, 241, 246, 262, 265, 283, 284, 308, 317, 324, 349], "ζ = 1/2*": [37, 41, 51, 57, 58, 65, 67, 71, 85, 92, 95, 96, 97, 113, 125, 146, 150, 161, 162, 168, 174, 178, 202, 204, 216, 226, 227, 227, 228, 229, 240, 241, 241, 241, 261, 267, 279, 293, 304, 321, 322, 343], "ζ = 1": [48, 52, 55, 57, 65, 70, 77, 78, 81, 84, 84, 86, 105, 122, 125, 128, 156, 161, 162, 163, 165, 180, 206, 207, 222, 223, 223, 225, 227, 233, 235, 240, 241, 245, 257, 267, 279, 295, 304, 317, 331, 333]}, "(0, 0, ζ)": {"ζ = 0": [0, 0, 0, 49, 56, 65, 73, 84, 86, 99, 103, 103, 113, 115, 116, 145, 149, 160, 161, 163, 182, 185, 199, 201, 205, 216, 221, 228, 229, 231, 233, 240, 241, 246, 253, 265, 284, 286, 298, 310, 349, 365], "ζ = 1/4*": [17, 17, 30, 44, 47, 72, 75, 79, 84, 90, 100, 102, 114, 114, 129, 144, 150, 158, 161, 163, 182, 184, 199, 201, 206, 214, 222, 228, 228, 229, 235, 240, 241, 243, 257, 265, 284, 285, 299, 307, 352, 363], "ζ = 1/2": [32, 32, 33, 33, 58, 58, 79, 79, 81, 81, 101, 101, 115, 115, 139, 139, 153, 153, 162, 162, 182, 182, 200, 200, 210, 210, 225, 225, 229, 229, 239, 239, 240, 240, 263, 263, 284, 284, 302, 302, 358, 358]}}, "density_of_states": {"bin_width_cm-1": 20, "percent_of_modes": [0, 1, 3, 9, 8, 7, 8, 6, 7, 4, 8, 13, 10, 6, 4, 3, 2, 1, 0]}, "mean_frequency_cm-1": 181, "mean_frequency_by_element_cm-1": {"Ba": 91, "Y": 148, "S": 220}, "debye_temperature_of_the_mean_frequency_K": 348, "widest_gap_cm-1": 0, "zero_point_energy_meV_per_atom": 33.7, "vibrational_free_energy_meV_per_atom": {"50 K": 33, "100 K": 30, "200 K": 12, "298 K": -17, "600 K": -146, "1000 K": -377}, "vibrational_entropy_J_per_K_mol_atoms": {"50 K": 3.3, "100 K": 10.5, "200 K": 23.2, "298 K": 32.2, "600 K": 48.9, "1000 K": 61.5}, "isochoric_heat_capacity_J_per_K_mol_atoms": {"50 K": 6.5, "100 K": 14.7, "200 K": 21.3, "298 K": 23.2, "600 K": 24.5, "1000 K": 24.8}, "isochoric_specific_heat_at_298_K_J_per_g_K": 0.366, "mean_on_site_force_constant_N_per_m": {"Ba": 82, "Y": 137, "S": 100}, "rms_displacement_along_one_axis_at_298_K_Å": {"Ba": 0.101, "Y": 0.085, "S": 0.096}, "rms_displacement_along_one_axis_at_0_K_Å": {"Ba": 0.04, "Y": 0.04, "S": 0.053}, "rms_displacement_by_axis_at_298_K_Å": {"Ba": {"a": 0.083, "b": 0.108, "c": 0.109}, "Y": {"a": 0.082, "b": 0.086, "c": 0.089}, "S": {"a": 0.089, "b": 0.098, "c": 0.1}}}, "structure": {"cell": {"a": 4.026, "b": 13.143, "c": 13.567}, "sites": [["Ba", "4c", 0, 0.1108, 0.25], ["Y", "8f", 0, 0.3653, 0.0671], ["S", "4a", 0, 0, 0], ["S", "4c", 0, 0.4358, 0.25], ["S", "8f", 0, 0.2671, 0.6107]], "relaxed_in": "r²SCAN+rVV10", "starting_structure": "a calculated one from the Alexandria database"}, "ground_state": {"method": "r²SCAN+rVV10", "program": "dft", "energy_above_hull_meV_per_atom": 29, "magnetic_order": "none"}, "notes_on_the_results": {"notes": ["The zone's boundary is listed only where a wave doubles the cell. The softest mode there has 42% of its kinetic energy on Y, 30% on Ba and 29% on S, and moves the atoms mostly along b.", "The spectrum has no gap wider than 6 cm⁻¹.", "The remaining notes are on the crystal's structure and ground state.", "The crystal lies 29 meV per atom above another structure of this formula, one from the Materials Project in space group Pnma."]}, "run_times": {"this_property": ["r²SCAN+rVV10 single point, 63 runs: from 9 s (14 atoms, 64 k-points) to 48 s (28 atoms, 32 k-points) on 16 vCPUs, summing to 28 min.", "r²SCAN DFPT permittivity and Born charges with their ground state (14 atoms, 48 k-points, further k-points of its own for the field's response): 45 s on 16 vCPUs (Intel Xeon).", "phonopy, phonon spectrum and thermal properties from given force constants (14 atoms): 5 s on 4 vCPUs (Intel Xeon).", "phonopy, phonon density of states from given force constants (14 atoms): 3 s on 4 vCPUs (Intel Xeon).", "phonopy, phonon dispersion from given force constants (14 atoms): 2 s on 4 vCPUs (AMD EPYC).", "Together these used 7.7 vCPU-hours."]}}